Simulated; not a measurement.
{"formula": "AgCu2NbSe4", "space_group": "P-42m", "property": "orbital make-up of the electronic states", "method": {"name": "r²SCAN+rVV10, with Löwdin's projections of the states", "program": "our DFT code", "known_error": "In our tests on 61 crystals, our DFT code and VASP agreed within 0.05 eV on a centre and 1 point on a share nine times in ten, but another choice of orbitals often changes a share by 10 to 60% of itself, and typically moves a centre by 0.1 eV, or by 0.3 for an early metal's d and 0.7 for a metal's p."}, "notes": ["Our DFT code projects the states on free atoms' orbitals, made orthogonal by Löwdin's method, and our own script averages over energy, so counts and shares are approximate.", "A shell's centre is the mean energy of the middle 80% of its filled states, over all its element's atoms, and its marks are the means around their 10% and 90% points. Its count includes its share of the bonds, so a formally empty shell has one too.", "Energies are from the valence-band top, and states are counted down to −12 eV, or −17 for Nb 4d and Se 4p. A shell may have gaps between its marks, so its centre is a mean and needn't be a level. Weight in a distant band can pull a mark far out, and the centre too.", "The shares of the highest filled and the lowest empty state are means over any states that are degenerate with them. Those within 0.3 eV can differ, since a flatter band nearby can outweigh that state.", "The rest of the states lies in shells that aren't named, such as most elements' outer s, or in no orbital, as between the atoms. Most metals' empty p shells aren't projected on, so their neighbours' counts and shares take in part of that weight.", "These states are calculated without spin–orbit coupling, which would split Se 4p.", "The remaining notes are on the crystal's structure and ground state.", "r²SCAN+rVV10 puts Cu's and Ag's filled d levels too high, so such a compound's gap is typically 0.6 to 1.1 eV too narrow, and can close."], "structure": {"cell": {"a": 5.649, "c": 6.034}, "sites": [["Ag", "1a", 0, 0, 0], ["Cu", "2f", 0.5, 0, 0.5], ["Nb", "1c", 0, 0, 0.5], ["Se", "4n", 0.2566, 0.2566, 0.274]], "relaxed_in": "r²SCAN+rVV10", "starting_structure": "a calculated one, made by putting other elements into a structure from the Materials Project or the Crystallography Open Database and relaxing it with the learned potential PET-OMat"}, "values": {"filled_shells": {"Ag 4d": {"electrons_per_atom": 9.8, "centre_eV": -4.04, "lower_mark_eV": -5.1, "upper_mark_eV": -2.3}, "Cu 3d": {"electrons_per_atom": 9.7, "centre_eV": -2.33, "lower_mark_eV": -3.8, "upper_mark_eV": -1.0}, "Nb 4d": {"electrons_per_atom": 4.2, "centre_eV": -3.12, "lower_mark_eV": null, "upper_mark_eV": -1.2}, "Se 4p": {"electrons_per_atom": 4.6, "centre_eV": -3.18, "lower_mark_eV": -5.1, "upper_mark_eV": -0.7}}, "shares_within_0.3_eV_of_the_valence_band_top_percent": {"Se 4p": 64, "Cu 3d": 25, "Ag 4d": 8, "the rest": 3}, "shares_within_0.3_eV_of_the_conduction_band_bottom_percent": {"Nb 4d": 53, "Se 4p": 26, "Cu 3d": 6, "Ag 4d": 2, "the rest": 12}, "shares_of_the_highest_filled_state_percent": {"Se 4p": 65, "Cu 3d": 24, "Ag 4d": 8, "the rest": 2}, "shares_of_the_lowest_empty_state_percent": {"Nb 4d": 56, "Se 4p": 25, "Cu 3d": 7, "Ag 4d": 2, "the rest": 11}}, "ground_state": {"method": "r²SCAN+rVV10", "program": "our DFT code", "energy_above_hull_meV_per_atom": 0, "magnetic_order": "none"}, "notes_on_the_results": {"notes": ["Part of Nb 4d lies far down, among the s bands, which pull its lower mark down to −7.9 eV, so that isn't given as a value."]}, "run_times": {"this_property": ["Our DFT code, r²SCAN+rVV10 single point with density of states (8 atoms, 100 k-points, 900-point k-mesh for the density of states): 20 s on 16 vCPUs (AMD EPYC)."]}}